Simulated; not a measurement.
{"formula": "CoRh2Ir", "space_group": "I-4m2", "property": "electric field gradients and quadrupole couplings", "method": {"name": "r²SCAN", "program": "dft", "known_error": "These runs use the DFT code's usual PAW data, as the ground state did."}, "notes": ["The gradients are for atoms at rest. Vzz is the tensor's principal value of largest size. A coupling is the size of eQVzz/h, for the isotope's tabulated quadrupole moment Q (Stone, IAEA, INDC(NDS)-0833, 2021). A site's number counts its element's sites in the structure's order.", "Spin–orbit coupling is left out, which can move the gradients at and beside Ir. In our tests it moved some heavy elements' by next to nothing, and Bi's in Bi₂Se₃ by over half.", "The gradients are those of the magnetic state, whose order, uneven filling of the orbitals or slight distortion can give a site a gradient or an asymmetry that the structure's symmetry forbids. Where it makes a site's atoms differ, the largest is given. An NQR line leaves out the hyperfine field of that order, which would split it.", "The remaining notes are on the crystal's structure and ground state.", "r²SCAN puts the magnetic metals Cr, Fe and Co too low in energy beside many of their compounds, so one that has been made can seem unstable, most of all where that element is among its competing phases.", "r²SCAN can give a metal moments that are too large, or that the real one lacks, and can choose the wrong order."], "caution": "Some of these results are doubtful; see the notes after them.", "values": {"sites": {"Co": {"Vzz_1e21_V_per_m2": 4.4, "asymmetry": 0.0, "isotope": "59Co", "quadrupole_coupling_size_MHz": 44.7, "highest_NQR_line_MHz": 9.57}, "Rh1": {"Vzz_1e21_V_per_m2": -0.74, "asymmetry": 0.0}, "Rh2": {"Vzz_1e21_V_per_m2": 1.05, "asymmetry": 0.0}, "Ir": {"Vzz_1e21_V_per_m2": 2.42, "asymmetry": 0.0, "Vzz_axis": "along c", "isotope": "191Ir", "quadrupole_coupling_size_MHz": 47.8, "highest_NQR_line_MHz": 23.9}}}, "structure": {"cell": {"a": 3.792, "c": 7.413}, "sites": [["Co", "2a", 0, 0, 0], ["Rh", "2b", 0, 0, 0.5], ["Rh", "2c", 0, 0.5, 0.25], ["Ir", "2d", 0, 0.5, 0.75]], "relaxed_in": "r²SCAN", "starting_structure": "a calculated one from the Alexandria database"}, "ground_state": {"method": "r²SCAN", "program": "dft", "energy_above_hull_meV_per_atom": 28, "magnetic_order": "ferromagnetic"}, "notes_on_the_results": {"notes": ["By Löwdin's projections in the DFT code, Ir's d orbitals hold 7.93 electrons, and dxy + dx²−y² − (dxz + dyz)/2 − dz² is 0.00, with z along the axis of Vzz. These counts move charge from anions to cations, so they compare only between sites with like neighbours, and to about 0.03 electron. A positive imbalance makes Vzz more positive, but uneven p orbitals, which aren't counted, often outweigh it.", "The gradient at Ir is less sure than the known error says.", "At Co, Rh1 and Rh2, a coarser mesh of k-points may change the gradient by up to a quarter, or by 0.04 × 10²¹ V/m² where it is small."]}, "run_times": {"this_property": ["r²SCAN single point with electric field gradients (4 atoms, 21,296 k-points, spin-polarised): 3.7 min on 16 vCPUs (Intel Xeon).", "r²SCAN single point with electric field gradients on a coarser k-mesh as a check (4 atoms, 7,776 k-points, spin-polarised): 2.7 min on 4 vCPUs (Intel Xeon).", "r²SCAN single point (4 atoms, 3,888 k-points, spin-polarised): 3.8 min on 4 vCPUs (Intel Xeon).", "Together these used 85 vCPU-minutes."]}}